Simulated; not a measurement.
{"series": "Fe in place of Au at the dislocations of Au", "what_changes": "the dislocation", "about": "These values are gathered from the members' own records, and the series may have further members that aren't given here. A pair of members is compared in the methods that have both. The methods disagree on it if two put it in opposite orders, each by more than any stated margin, and it's otherwise too close to tell if one is within that margin. Signs are counted likewise. A percentage is null where the mean size is within the margin. Agreement between methods doesn't show that they're right.", "quantities": [{"quantity": "the binding energy at the best place found, in eV (positive for attraction)", "methods_and_checks": ["Plane-wave PAW DFT, on periodic arrays of dislocations 1 to 4 nm apart. PBEsol relaxed the structures, or RPBE those of Fe, Co and Ni, and the other methods are single points. This kind of calculation narrowly missed its check against measurements. r²SCAN gave 9 of 13 bindings within a factor of 1.5 (median error 18%), while H in Al, N in Fe, O in Ta and Ag in Al were 36 to 70% too weak. Differences between like cases had 13 of 16 signs right, but a median error of 53%, where 50% was allowed. That covers only the hosts Al, Fe, Ni, Cu, Ag, Ta and W."], "members": [{"member": "1/2⟨110⟩ 60° dislocation", "PBEsol": 0.08, "r²SCAN": 0.06, "RPBE": 0.05}, {"member": "1/2⟨110⟩ edge dislocation", "PBEsol": 0.07, "r²SCAN": 0.07, "RPBE": 0.06}], "agreement": {"margin": 0.03, "all methods": {"on_each_member's_sign": {"agree": 2, "disagree": 0}, "on_each_pair's_order": {"agree": 0, "disagree": 0, "too_close_to_tell": 1}}, "r²SCAN against PBEsol": {"on_each_member's_sign": {"agree": 2, "disagree": 0}, "on_each_pair's_order": {"agree": 0, "disagree": 0, "too_close_to_tell": 1}, "mean_difference": -0.01, "mean_absolute_difference_as_percent_of_the_mean_size": 13.3, "mean_absolute_difference_in_changes_between_members_as_percent_of_their_mean_size": null}, "RPBE against PBEsol": {"on_each_member's_sign": {"agree": 2, "disagree": 0}, "on_each_pair's_order": {"agree": 0, "disagree": 0, "too_close_to_tell": 1}, "mean_difference": -0.02, "mean_absolute_difference_as_percent_of_the_mean_size": 26.7, "mean_absolute_difference_in_changes_between_members_as_percent_of_their_mean_size": null}}}]}